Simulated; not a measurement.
{"formula": "SrRuZn3", "space_group": "Pm-3m", "property": "plasma frequency and Fermi velocity", "method": {"name": "r²SCAN", "program": "The DFT code and BoltzTraP2 26.3.1", "known_error": "In our tests on 28 metals, its plasma frequencies missed the measured ones by 13% in the median and were mostly too high, most of all in the magnets Fe and FeSn, at 1.7 and 2.6 times the measured."}, "notes": ["BoltzTraP2 interpolated the bands from 85 irreducible k-points. The sums over the Fermi surface are at 300 K, without spin–orbit coupling. The plasma frequency is Drude's, unscreened. All electrons are taken to have one mean free path λ, which isn't calculated. Correlations that make electrons heavier are left out."], "structure": {"cell": {"a": 4.791}, "sites": [["Sr", "1a", 0, 0, 0], ["Ru", "1b", 0.5, 0.5, 0.5], ["Zn", "3c", 0, 0.5, 0.5]], "relaxed_in": "r²SCAN", "starting_structure": "a calculated one from the Alexandria database"}, "values": {"plasma_frequency_eV": 4.01, "rms_fermi_velocity_1e5_m_per_s": 6.08, "resistivity_times_mean_free_path_1e-16_ohm_m2": 20.3}, "ground_state": {"method": "r²SCAN", "program": "dft", "energy_above_hull_meV_per_atom": 69, "magnetic_order": "none"}, "notes_on_the_results": {"notes": ["On their own k-mesh, these sums have 0.37 states per eV and atom at the Fermi level."]}, "run_times": {"this_property": ["r²SCAN single point with band energies, 3 runs (5 atoms, 500 k-points): from 3 s (bands at 40 k-points) to 9 s (bands at 320 k-points) on 4 vCPUs (AMD EPYC), summing to 19 s.", "BoltzTraP2, band interpolation and Boltzmann transport, 2 runs (5 atoms, 3 bands): 7 s (85 irreducible k-points) and 8 s (40 irreducible k-points) on 4 vCPUs (AMD EPYC).", "Together these used 2.3 vCPU-minutes."]}}